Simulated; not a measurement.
{"material": "W(110) on Ti₂N(111) (anti-rutile structure)", "family": "metal films on conducting carbides and nitrides", "design": {"metal": "W(110)", "substrate": "Ti2N(111)"}, "interface": "W(110) on Ti₂N(111) (anti-rutile structure)", "metal_structure": "bcc", "model": "A clean film on a clean face, at 0 K. It is strained to a common cell with at least six of its atoms to a layer, and never to a smaller one or a multiple of that, even where the two lattices match, so it usually meets the face at many different sites. The work of adhesion is the work to part them, or twice the metal's surface energy if that is less. The contact angle follows from it by the Young–Dupré equation.", "method": "r²SCAN+rVV10 with PAW at 450 eV, in the DFT code. The learned potential PET-MAD searched for the face's reconstruction and the film's placing, and DFT relaxed the lowest that it found, with the ceramic's lower half held and the film's outer layers rigid. There is no dipole correction. Each material's crystal and surface energy, and an insulator's band edges, were calculated once beforehand, and aren't among this design's timed runs.", "check_against_measurements": {"summary": "The work of adhesion was compared with published wetting, mostly read at second hand (Samsonov 1980, Xiao 1996, Nicholas 1998, Frage 2002, and others). Nearly all is of liquid drops, whose works were divided by 0.78, the median ratio of the liquids' measured tensions to the calculated surface energies. Only six pairs on these crystals were scored, too few for a verdict. Changes between Ag, Cu, Co and Ni on TiN were 0.89 J/m² off, against 1.68 for predicting none. The one change of substrate was 2.7 J/m² off, against a single doubtful angle for Co on ZrN, so the least change is supported only for a change of metal. On TiN and TiC, Ag, Cu, Co and Sn came out 0.5 to 1.2 J/m² too high. Pairs that reacted in the laboratory or were disputed were left out, though some are allowed here, such as Co on TiC. The angle was not scored, and the height is unchecked. Those six are all on the rock salt structure. Two that were found later, Cu on Mo₂C and Ag on Ti₂SnC, were missed by 0.1 and 0.2 J/m². The second was calculated to wet fully, so its value is just twice silver's surface energy. The other structures are unchecked, as are films of Sb, Bi and compounds.", "properties": {"work of adhesion": {"bar": "missed, with an error in a change of 1.30 J/m² where at most 0.45 was allowed, on 4 independent changes where 8 were needed", "least_change_taken_as_resolved": "1.5 J/m²"}}}, "known_limit": "The work to part is the strained film's, while the metal's surface energy is the unstrained one. The contact angle, the cap on the work of adhesion and any interface energy therefore mix the two, and may be biased where the strain changes the film's area by over 5%, as it does in this cell. The size of that bias wasn't calculated.", "work_of_adhesion_J_per_m2": 3.93, "work_to_part_J_per_m2": 3.93, "work_to_part_before_sides_relax_J_per_m2": 4.54, "work_to_part_by_PET_MAD_J_per_m2": 3.56, "given_back_as_sides_relax_J_per_m2": {"film": 0.28, "ceramic": 0.32}, "contact_angle_degrees": 90, "metal_surface_energy_J_per_m2": 3.91, "ceramic_surface_energy_mean_of_both_faces_J_per_m2": 2.54, "first_layer_above_highest_ceramic_atom_angstrom": 2.06, "first_layer_to_nearest_ceramic_atom": {"W–Ti": {"least_angstrom": 2.55, "mean_angstrom": 2.77, "film_atoms": 15, "film_atoms_near_the_least": 14, "near_means_within_angstrom": 0.35}, "W–N": {"least_angstrom": 2.31, "mean_angstrom": 2.97, "film_atoms": 15, "film_atoms_near_the_least": 6, "near_means_within_angstrom": 0.35}}, "in_the_top_angstrom_of_a_cell_of_the_bare_face": "2 N and 4 Ti", "area_angstrom2": 96.3, "film_principal_strains": [-0.0281, -0.0652], "angle_as_laid_between_film_shortest_in_plane_bond_and_face_shortest_repeat_degrees": 16.6, "k_mesh": [3, 3, 1], "crystals": ["Ti₂N is indexed in P42/mnm, with a = 4.925 Å, c = 3.019 Å, as DFT relaxed it. It started from the Crystallography Open Database's entry 1100031, which PET-MAD relaxed first."], "structure_relaxed_by_PET_MAD": {"cell_angstrom": [[7.354, 5.557, 0.0], [-9.975, 5.557, 0.0], [0.0, 0.0, 27.352]], "elements": ["Ti", "Ti", "Ti", "Ti", "Ti", "Ti", "Ti", "Ti", "Ti", "N", "N", "N", "Ti", "Ti", "Ti", "N", "N", "N", "Ti", "Ti", "Ti", "N", "N", "N", "Ti", "Ti", "Ti", "Ti", "Ti", "Ti", "Ti", "Ti", "Ti", "N", "N", "N", "Ti", "Ti", "Ti", "Ti", "Ti", "Ti", "Ti", "Ti", "Ti", "N", "N", "N", "Ti", "Ti", "Ti", "N", "N", "N", "Ti", "Ti", "Ti", "Ti", "Ti", "Ti", "Ti", "Ti", "Ti", "N", "N", "N", "Ti", "Ti", "Ti", "N", "N", "N", "W", "W", "W", "W", "W", "W", "W", "W", "W", "W", "W", "W", "W", "W", "W", "W", "W", "W", "W", "W", "W", "W", "W", "W", "W", "W", "W", "W", "W", "W", "W", "W", "W", "W", "W", "W", "W", "W", "W", "W", "W", "W", "W", "W", "W", "W", "W", "W", "W", "W", "W", "W", "W", "W", "W", "W", "W", "W", "W", "W"], "positions_angstrom": [[-1.248, 7.767, 5.558], [-7.024, 7.767, 5.558], [-2.825, 2.21, 5.558], [1.674, 8.171, 5.78], [-4.102, 8.171, 5.78], [0.097, 2.614, 5.78], [-7.46, 4.924, 5.756], [4.093, 4.924, 5.756], [-1.684, 4.924, 5.756], [-2.874, 6.56, 5.5], [1.325, 1.003, 5.5], [2.902, 6.56, 5.5], [-4.511, 5.348, 5.914], [7.042, 5.348, 5.914], [1.266, 5.348, 5.914], [0.001, 8.736, 6.795], [4.2, 3.179, 6.795], [-1.577, 3.179, 6.795], [-2.814, 6.606, 7.736], [1.386, 1.049, 7.736], [2.963, 6.606, 7.736], [-4.482, 5.35, 7.95], [7.071, 5.35, 7.95], [1.295, 5.35, 7.95], [0.072, 7.018, 7.94], [-5.704, 7.018, 7.94], [-1.505, 1.461, 7.94], [-1.65, 9.274, 7.915], [2.548, 3.717, 7.915], [-3.228, 3.717, 7.915], [-6.132, 4.132, 8.15], [5.421, 4.132, 8.15], [-0.356, 4.132, 8.15], [-1.577, 7.538, 9.091], [2.622, 1.981, 9.091], [-3.155, 1.981, 9.091], [-4.339, 5.353, 10.003], [7.213, 5.33, 10.028], [1.422, 5.37, 10.021], [-1.441, 5.89, 10.376], [-7.189, 5.93, 10.391], [4.322, 5.911, 10.368], [-3.315, 8.053, 10.133], [0.898, 2.486, 10.123], [2.5, 8.081, 10.145], [-6.019, 4.209, 10.281], [5.496, 4.198, 10.252], [-0.256, 4.182, 10.249], [-0.406, 8.661, 10.38], [3.758, 3.103, 10.415], [-1.963, 3.022, 10.407], [-3.304, 6.432, 11.342], [0.951, 0.864, 11.351], [2.444, 6.508, 11.387], [-5.824, 4.175, 12.422], [-4.381, 9.669, 12.352], [-0.121, 4.042, 12.367], [-1.159, 10.422, 12.683], [2.788, 4.929, 12.581], [-2.909, 4.746, 12.524], [0.58, 6.867, 12.511], [-5.0, 6.977, 12.446], [-0.792, 1.232, 12.385], [-0.321, 8.628, 12.332], [3.812, 3.194, 12.542], [-1.815, 2.958, 12.526], [-2.129, 7.537, 12.67], [2.14, 2.088, 12.591], [3.756, 7.577, 12.619], [-6.74, 5.937, 12.594], [4.729, 5.832, 12.835], [-1.111, 5.751, 12.587], [3.591, 6.16, 14.982], [3.633, 3.43, 14.794], [1.172, 6.912, 15.112], [1.164, 4.323, 14.886], [1.009, 1.714, 14.952], [-1.35, 7.737, 15.193], [-1.31, 5.246, 14.816], [-1.427, 2.636, 14.767], [6.021, 5.447, 14.863], [-3.851, 8.379, 14.944], [-3.897, 5.824, 14.912], [-3.904, 3.271, 15.016], [-6.468, 6.374, 14.834], [0.957, 9.425, 15.135], [-1.544, 10.241, 15.224], [4.784, 7.115, 17.251], [4.807, 4.503, 17.238], [2.314, 7.832, 17.355], [2.342, 5.222, 17.279], [2.358, 2.653, 17.235], [-0.187, 8.583, 17.402], [-0.154, 5.967, 17.318], [-0.137, 3.415, 17.224], [-0.124, 0.838, 17.292], [-2.716, 9.336, 17.372], [-2.653, 6.73, 17.304], [-2.605, 4.157, 17.243], [-5.145, 7.47, 17.232], [-5.103, 4.892, 17.301], [-7.585, 5.65, 17.34], [3.546, 6.182, 19.616], [3.58, 3.588, 19.616], [1.061, 6.923, 19.616], [1.095, 4.329, 19.616], [1.129, 1.736, 19.616], [-1.425, 7.664, 19.616], [-1.391, 5.07, 19.616], [-1.357, 2.477, 19.616], [6.031, 5.441, 19.616], [-3.91, 8.404, 19.616], [-3.876, 5.811, 19.616], [-3.842, 3.218, 19.616], [-6.361, 6.552, 19.616], [1.026, 9.516, 19.616], [-1.459, 10.257, 19.616], [4.772, 7.108, 21.852], [4.806, 4.515, 21.852], [2.286, 7.849, 21.852], [2.32, 5.256, 21.852], [2.354, 2.662, 21.852], [-0.199, 8.59, 21.852], [-0.165, 5.996, 21.852], [-0.131, 3.403, 21.852], [-0.097, 0.81, 21.852], [-2.684, 9.331, 21.852], [-2.65, 6.737, 21.852], [-2.616, 4.144, 21.852], [-5.136, 7.478, 21.852], [-5.102, 4.885, 21.852], [-7.587, 5.626, 21.852]]}, "structure_relaxed_by_DFT": {"cell_angstrom": [[7.354, 5.557, 0.0], [-9.975, 5.557, 0.0], [0.0, 0.0, 27.352]], "elements": ["Ti", "Ti", "Ti", "Ti", "Ti", "Ti", "Ti", "Ti", "Ti", "N", "N", "N", "Ti", "Ti", "Ti", "N", "N", "N", "Ti", "Ti", "Ti", "N", "N", "N", "Ti", "Ti", "Ti", "Ti", "Ti", "Ti", "Ti", "Ti", "Ti", "N", "N", "N", "Ti", "Ti", "Ti", "Ti", "Ti", "Ti", "Ti", "Ti", "Ti", "N", "N", "N", "Ti", "Ti", "Ti", "N", "N", "N", "Ti", "Ti", "Ti", "Ti", "Ti", "Ti", "Ti", "Ti", "Ti", "N", "N", "N", "Ti", "Ti", "Ti", "N", "N", "N", "W", "W", "W", "W", "W", "W", "W", "W", "W", "W", "W", "W", "W", "W", "W", "W", "W", "W", "W", "W", "W", "W", "W", "W", "W", "W", "W", "W", "W", "W", "W", "W", "W", "W", "W", "W", "W", "W", "W", "W", "W", "W", "W", "W", "W", "W", "W", "W", "W", "W", "W", "W", "W", "W", "W", "W", "W", "W", "W", "W"], "positions_angstrom": [[-1.248, 7.767, 5.558], [-7.024, 7.767, 5.558], [-2.825, 2.21, 5.558], [1.674, 8.171, 5.78], [-4.102, 8.171, 5.78], [0.097, 2.614, 5.78], [-7.46, 4.924, 5.756], [4.093, 4.924, 5.756], [-1.684, 4.924, 5.756], [-2.874, 6.56, 5.5], [1.325, 1.003, 5.5], [2.902, 6.56, 5.5], [-4.511, 5.348, 5.914], [7.042, 5.348, 5.914], [1.266, 5.348, 5.914], [0.001, 8.736, 6.795], [4.2, 3.179, 6.795], [-1.577, 3.179, 6.795], [-2.814, 6.606, 7.736], [1.386, 1.049, 7.736], [2.963, 6.606, 7.736], [-4.482, 5.35, 7.95], [7.071, 5.35, 7.95], [1.295, 5.35, 7.95], [0.072, 7.018, 7.94], [-5.704, 7.018, 7.94], [-1.505, 1.461, 7.94], [-1.65, 9.274, 7.915], [2.548, 3.717, 7.915], [-3.228, 3.717, 7.915], [-6.132, 4.132, 8.15], [5.421, 4.132, 8.15], [-0.356, 4.132, 8.15], [-1.577, 7.538, 9.091], [2.622, 1.981, 9.091], [-3.155, 1.981, 9.091], [-4.348, 5.356, 9.999], [7.192, 5.341, 10.028], [1.4, 5.373, 10.027], [-1.465, 5.861, 10.341], [-7.22, 5.896, 10.355], [4.298, 5.88, 10.306], [-3.304, 8.045, 10.137], [0.913, 2.486, 10.124], [2.503, 8.073, 10.147], [-6.028, 4.2, 10.269], [5.502, 4.189, 10.247], [-0.264, 4.172, 10.245], [-0.382, 8.614, 10.373], [3.785, 3.063, 10.401], [-1.943, 2.985, 10.392], [-3.291, 6.406, 11.335], [0.968, 0.854, 11.35], [2.48, 6.492, 11.375], [-5.836, 4.157, 12.407], [-4.383, 9.666, 12.344], [-0.122, 4.024, 12.356], [-1.168, 10.375, 12.666], [2.785, 4.886, 12.569], [-2.928, 4.719, 12.518], [0.61, 6.811, 12.508], [-4.976, 6.954, 12.451], [-0.766, 1.208, 12.399], [-0.317, 8.574, 12.34], [3.826, 3.166, 12.539], [-1.807, 2.924, 12.521], [-2.113, 7.492, 12.661], [2.138, 2.06, 12.583], [3.774, 7.54, 12.608], [-6.733, 5.924, 12.579], [4.736, 5.808, 12.89], [-1.123, 5.718, 12.576], [3.601, 6.145, 14.977], [3.627, 3.417, 14.822], [1.177, 6.895, 15.077], [1.161, 4.311, 14.871], [1.015, 1.704, 14.933], [-1.334, 7.718, 15.152], [-1.315, 5.215, 14.818], [-1.423, 2.614, 14.801], [6.016, 5.425, 14.862], [-3.852, 8.363, 14.929], [-3.896, 5.815, 14.887], [-3.905, 3.258, 14.979], [-6.456, 6.376, 14.844], [0.952, 9.422, 15.103], [-1.544, 10.239, 15.188], [4.782, 7.096, 17.236], [4.804, 4.496, 17.233], [2.31, 7.818, 17.328], [2.338, 5.21, 17.266], [2.361, 2.638, 17.219], [-0.188, 8.573, 17.368], [-0.154, 5.957, 17.296], [-0.134, 3.4, 17.213], [-0.119, 0.826, 17.282], [-2.714, 9.324, 17.344], [-2.649, 6.716, 17.282], [-2.607, 4.14, 17.225], [-5.14, 7.46, 17.221], [-5.099, 4.878, 17.281], [-7.584, 5.632, 17.318], [3.549, 6.167, 19.608], [3.583, 3.574, 19.608], [1.064, 6.908, 19.608], [1.098, 4.315, 19.608], [1.132, 1.722, 19.608], [-1.422, 7.649, 19.608], [-1.387, 5.056, 19.608], [-1.353, 2.463, 19.608], [6.034, 5.426, 19.608], [-3.907, 8.39, 19.608], [-3.873, 5.797, 19.608], [-3.839, 3.204, 19.608], [-6.358, 6.538, 19.608], [1.03, 9.501, 19.608], [-1.456, 10.242, 19.608], [4.775, 7.093, 21.843], [4.809, 4.5, 21.843], [2.29, 7.834, 21.843], [2.324, 5.241, 21.843], [2.358, 2.648, 21.843], [-0.196, 8.575, 21.843], [-0.162, 5.982, 21.843], [-0.128, 3.389, 21.843], [-0.094, 0.796, 21.843], [-2.681, 9.316, 21.843], [-2.647, 6.723, 21.843], [-2.613, 4.13, 21.843], [-5.132, 7.464, 21.843], [-5.098, 4.871, 21.843], [-7.584, 5.612, 21.843]]}, "run_times": ["search of a film's placings with PET-MAD (132 atoms): 71 s on 16 vCPUs (Intel Xeon).", "r²SCAN+rVV10 relaxation of a slab, 5 runs (60 to 132 atoms): 57 to 643 s each on 16 vCPUs (AMD EPYC, Intel Xeon)."]}